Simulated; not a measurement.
{"film": "amorphous In–Ga–Zn oxide (In:Ga:Zn = 1:4:1)", "defect": "one added Cl", "series": "Added Cl atoms in amorphous In–Ga–Zn oxide (In:Ga:Zn = 1:4:1), from site to site", "method": "Plane-wave PAW DFT in our DFT code, at the one k-point (¼, ¼, ¼) and at the film's own fixed lattice. r²SCAN found the structures, with the middle of a smooth cutoff at 330 eV in the searches and then at 540 eV. HSE06, DD-PBE0 and HISS are single points at those structures, at 510 eV. DD-PBE0 has 1/ε∞ = 0.294 of exact exchange, by the film's calculated ε∞, and HISS is a double range-separated hybrid. An even number of electrons was relaxed without spin, and then tested for a lower magnetic state in r²SCAN, but not in the hybrids. \"HSE06, relaxed\" is no single point, but has each structure converged again in HSE06. At each charge DFT relaxed starting structures about the site. Where a first round of those gave a form of the wanted sort, with an even number of electrons, a learned potential proposed more. The lowest form of that sort was taken, which needn't be the lowest in the cell. Where hops were searched, it then settled, step by step, into any lower minimum that it reaches with its charge kept, either over less than 0.2 eV or, if that minimum is no hop away, by a way no higher than its lowest hop. The film wasn't annealed about it. Only the ion Cl⁻ was searched, between the film's atoms or in the place of an O that it pushes out. The first starts lay within about 3.5 Å of the chosen O, and were followed wherever they relaxed to. A formation energy has the Fermi level at the same method's conduction edge, counts Cl from ½Cl₂ at rest, and has Kumagai and Oba's correction for a charge's images. The edges are from a 2×2×2 mesh through Γ. Electrons that spread over more than a quarter of the atoms are the band's, and give no value. Atoms' charges and spins, lengths and harmonic wavenumbers are r²SCAN's, the last with all but the defect's own atoms held. A free energy adds the ideal gases, those atoms' modes and an O₂'s spin states, less the chosen O's three modes for each O of the film that those atoms include or replace, and no other change in the film's vibrations or edges. To see whether the glass itself had relaxed, each of r²SCAN's forms was undone and relaxed, which can miss a gain. A form one hop away wasn't, and may include one. It's the end of a hop that was recorded, and others may end lower. In, Ga and Zn count as bonded to O, F or N within 2.65, 2.35 and 2.5 Å, and to Cl within 0.35 more. Two anions are bonded within 2.1 Å, or 2.3 with Cl. A metal's count of O leaves out an added O₂. Its bond to O is broken or made if it passes that length by 0.15 Å on both sides. Coordinates are in Å from the middle of the defect's anions, or from the O that has most of a lone hole, as are a form's distances to the chosen site and to other forms. The film's change leaves out any atom that is added or taken out, with its bonds.", "film's_making": "The film is modelled by 8 cubic, periodic and stoichiometric cells of 174 atoms, with no surface and no hydrogen of their own. A learned potential cooled each from a melt, at 10 K/ps from 1,900 to 700 K, at no pressure. r²SCAN relaxed the cells to zero pressure, though a cube keeps a shear stress of about 1 GPa, and aged them: it put a vacancy (neutral, and +2) or a proton at each O, or a hydride beside each metal atom, relaxed, undid that and relaxed again, and kept any form that was over 0.04 eV lower with no O–O or metal–metal bond. A wider search can still find lower ones. A sputtered or ALD film isn't made so, and its structure may differ.", "known_errors": "At 30 sites of ten such defects in three compositions, r²SCAN's search was repeated with up to twice the starts and other random shakes. Of their 55 forms, 51 kept their energy within 0.05 eV. The other four differed by 0.3 to 0.5 eV (20 to 35% of r²SCAN's mean gap), two each way, so a search can miss a lower form. In cells four times as large, relaxed again in r²SCAN at the lower cutoff and with no new search, 55 formation energies moved by 0.13 eV, and 39 levels by 0.12 (root mean squares; both about 9% of that gap). Those of charged added O, of two holes and of two trapped electrons moved by up to 0.5. At the same structures, 16 r²SCAN levels differed in VASP by 0.04 eV, and 47 formation energies by 0.08 (root mean squares; 3 and 6% of that gap).", "lab_check": "No energy or level of this defect in an amorphous film was compared with a measurement, so those and their trends with composition are unchecked. In crystals, the enthalpies of making ZnCl₂, GaCl₃ and InCl₃ from their metals' oxides and Cl₂, with O₂ given off, were compared with measured ones, at 298 K and with r²SCAN's harmonic modes. HSE06's were 0.06 eV off for each Cl (a root mean square; 25% of these small enthalpies), within our bar of 0.2 eV, r²SCAN's 28%, DD-PBE0's 24% and HISS's 9%. HSE06's changes between metals were off by 12% of the measured changes, within our bar of 50%. None has dispersion, which would lower these open crystals, so errors may cancel there. HSE06's gap of amorphous InGaZnO₄ is 21% under measured ones, and DD-PBE0's and HISS's are 8 to 9% over.", "cell": {"atoms": "In12 Ga48 Zn12 O102", "side_Å": 12.8, "film's_density_g/cm³": 5.53}, "site": "cell 8, site 91, an O that was chosen at random, apart from its cell's others", "cell's_gap_eV": {"r²SCAN": 1.56, "HSE06": 2.76, "DD-PBE0": 3.91, "HISS": 3.7, "HSE06, relaxed": 2.81}, "calculated_static_permittivity_in_the_correction": 11.9, "charges": [{"charge": "−1", "starting_structures": "45", "it_is": "a chloride ion", "its_anions": [{"atom": "Cl", "its_metals_(and_how_many_O_each_has)": "In at 2.53 Å (5 O), In at 2.56 Å (4 O), Ga at 2.66 Å (4 O)", "Bader_charge_e": -0.67}], "from_the_chosen_site_Å": 3.85, "film's_change": {"furthest_move": "O by 0.76 Å", "move_over_0.5_Å": "4 O", "bonds_broken": "1 In–O and 1 Ga–O", "bonds_made": "2 Ga–O"}, "atoms_within_3.5_Å_xyz": "Cl 0.00 0.00 0.00; In -0.69 -1.40 1.99; In -1.38 -1.63 -1.41; Ga 1.26 0.59 -2.27; O 1.13 2.17 -1.28; O -2.28 -1.57 0.57; O -0.40 -0.24 -2.86; O 1.49 -1.06 2.25; O 2.31 -0.80 -1.65; O 1.03 2.03 2.07; In 2.95 -1.08 0.42; O -1.35 0.54 2.81; Ga -0.78 2.14 2.23; Zn 2.01 2.56 0.42; O -1.60 2.79 0.68; In -0.63 3.20 -1.18", "its_own_atoms'_wavenumbers_cm⁻¹": [305, 238, 138], "formation_energy_eV": {"r²SCAN": -0.87, "HSE06": -0.75, "DD-PBE0": -1.29, "HISS": -1.31, "HSE06, relaxed": -0.77}, "of_which_the_images'_correction_in_r²SCAN_eV": 0.08, "to_add_for_a_free_energy_eV": {"against": "1 bar of Cl₂", "100 °C": 0.35}}], "note_on_the_runs": "A run of rough relaxations has up to four, with the time of all and the steps of the longest.", "run_times": ["rough r²SCAN relaxations of a search, in our DFT code, 14 runs (174 to 175 atoms): 107 to 1,200 s each on 4 vCPUs (AMD EPYC, Intel Xeon).", "relaxations with a learned potential, and not DFT (175 atoms): 6 s on one shared H100.", "r²SCAN relaxation and single point, in our DFT code, 3 runs (174 to 175 atoms): 142 to 203 s each on 8 vCPUs (AMD EPYC).", "single points in HSE06, DD-PBE0, HISS, with the search for lower states, in our DFT code, 2 runs (174 to 175 atoms): 39 to 66 s each on one H100.", "HSE06 relaxation and single point, in our DFT code, 2 runs (174 to 175 atoms): 22 to 25 s each on one H100.", "r²SCAN force constants by finite differences, in our DFT code, 2 runs (174 to 175 atoms): 213 to 713 s each on 8 vCPUs (AMD EPYC, Intel Xeon).", "the molecule Cl₂ in each method, with its modes, in our DFT code (2 atoms): 507 s on 8 vCPUs (Intel Xeon).", "rough r²SCAN relaxations of a search, in our DFT code (174 atoms): 40 s on 8 vCPUs (AMD EPYC).", "single points in r²SCAN, HSE06, DD-PBE0, HISS, with the search for lower states, in our DFT code (174 atoms): 137 s on one H100.", "single points in HSE06, with the search for lower states, in our DFT code (174 atoms): 43 s on one H100."]}